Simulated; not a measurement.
{"fragment": "SiH3SiH2", "formula": "Si2H5", "covered_by": "Cl*, 10 in the cell, or 8.7 a nm²", "face": "NiSi₂(111)", "about": "Part of a network of reactions for the thermal atomic layer deposition of NiSi2 on itself. The slab was cut from the crystal at rev-vdW-DF2's lattice (a = 5.437 Å), and is 10.9 Å thick, with its lowest 50% of atoms held and Si outermost. In rev-vdW-DF2 it had the lowest surface energy of 18 endings of 9 low-index faces that aren't polar, each in its smallest cell, at chemical potentials midway between those of the film's equilibria with its two neighbouring solids. In rev-vdW-DF2's tests of this slab with Cl, CO and an adatom, a finer k-mesh than the energies' moved an energy of adsorption by up to 0.02 eV (2.5%), a wider cell (where the site was the same) by 0.009 eV (1.1%), and more held layers by 0.01 eV (1.2%), where the percentages are of those energies' mean size.", "method": "Plane-wave PAW DFT in our DFT code. rev-vdW-DF2 made the structures and vibrations, from starts that learned potentials proposed, and r²SCAN+rVV10, optB88-vdW and RPBE are single points on those structures. optB88-vdW is close kin to rev-vdW-DF2, so their agreement shows little. RPBE has no dispersion, so it binds large fragments too weakly, to the slab and to each other. A star marks what is adsorbed. Energies are electronic, with no zero-point energy unless they say so. PET-MAD ran with D3 dispersion. The slab is Ni36Si72, with its lowest 54 atoms held, in a cell of 1.15 nm² by 30 Å, with a dipole correction. Its k-mesh is 2×2 shifted for structures and 3×3 shifted for energies, which are extrapolated from a Gaussian smearing of 0.2 eV. Each energy had a search for lower electronic states. rev-vdW-DF2's also tested for a magnet, and the other methods have spin only where it found one. In a bond or a structure the slab's atoms are marked (s) and the layer's (l), and z is from the slab's highest atom under the layer alone. Atoms count as bonded within 1.22 times the sum of their covalent radii plus 0.1 Å, and hollows of different stacking aren't told apart. Wavenumbers are with the slab held still, so by the reduced mass the stretch of a bond to one of its atoms is too low, by up to about half where that atom is much the lighter. The layer is held still too, so the stretch of a heavy atom's bond to one of its light atoms can be several times too low. The layer's copies are spectators, and whatever the equation names is added to them. Every structure has that same count, which stay whole on the slab but are arranged anew, and its energy is taken against the layer alone, as its own search arranged it, which needn't be the lowest way. What is added can squeeze the spectators into the rest of a small cell, which can cost more than on a wide face at this coverage. Only a metal atom that is added, bare or in a complex, may bond to spectators, and not if one of its ligands is their like. Any other bond to one counts as another species, and so as another step. Whether such a layer would form, or last at a process's temperature, isn't tested here.", "the_layer_alone_in_rev-vdW-DF2": {"copies_by_their_bonds": {"Cl to 1 Si": 9, "Cl to 1 Ni and 1 Si": 1}, "it_rebuilds_the_face": "It moves atoms of the slab by up to about 1.0 Å."}, "known_errors": ["Against 9 binding energies of H, O and small molecules on Ru, Rh and Ir, derived from measurements, the mean absolute error was 0.33 eV (29% of the mean size) in rev-vdW-DF2, 0.49 (43%) in r²SCAN+rVV10, 0.33 (29%) in optB88-vdW and 0.29 (25%) in RPBE. In rev-vdW-DF2, all of them were too strong. RPBE's error is mostly that of NH₃ and two alkanes, which it binds too weakly or not at all. In rev-vdW-DF2, 7 differences between them of over 0.2 eV (0.61 on average) were 25% off, and 100% had the right sign. So rev-vdW-DF2 missed our pass mark (0.2 eV and 25%, with differences under 50% off and 85% right in sign). Trends between faces are barely tested. No measured case had a halogen, a precursor or a large ligand, or was on Mo or a compound.", "That check is of clean faces. Among spectators only two values were checked, water's binding among O on Ru and CO's barrier to burning among O on Rh (with 0.44 of a layer, against the measured 0.5), and the mean absolute error was 0.18 eV (20% of the mean size) in rev-vdW-DF2, 0.33 (37%) in r²SCAN+rVV10, 0.18 (21%) in optB88-vdW and 0.27 (30%) in RPBE. These are too few for a pass.", "A lower arrangement may exist. A fragment that is no step's reactant has seldom had such a start.", "Of 161 random states and tops on covered faces, a search twice as long from another seed found one lower by over 0.1 eV for 29 (18%), by 1.12 eV at most, and only a higher one for 25. It found one for 1 of the 2 that had none.", "In 14 random cases with no spin in the narrower cells, VASP's r²SCAN+rVV10 gave the saddles' heights over their two ends within 0.008 eV of this program's on average (1.0% of their mean size), and 0.04 eV at worst."], "search": "The learned potential PET-MAD relaxed 121 starts, and then 64 changes to the lowest. Some were set aside, as a spectator rose out of contact with the slab (29 starts); it broke up (15 starts); one of the slab's atoms left its site (6 starts); it bonded to a spectator (3 starts). Another learned potential relaxed the lowest again. DFT relaxed 4 of the proposed structures.", "reaction": "2 SiH4(g) → SiH3SiH2* + 1.5 H2(g)", "its_energy_eV": {"covered": {"rev-vdW-DF2": 0.62, "r²SCAN+rVV10": 0.67, "optB88-vdW": 0.58, "RPBE": 1.99, "range": "1.41 eV, 146% of their mean size (0.09 eV without RPBE)", "signs": "agree"}, "clean": {"rev-vdW-DF2": -0.72, "r²SCAN+rVV10": -0.79, "optB88-vdW": -0.75, "RPBE": -0.15}}, "rise_from_the_clean_face_eV": {"rev-vdW-DF2": 1.34, "r²SCAN+rVV10": 1.47, "optB88-vdW": 1.33, "RPBE": 2.13, "range": "0.80 eV, 51% of their mean size (0.14 eV without RPBE)", "signs": "agree"}, "in_rev-vdW-DF2": {"bonded": "Si to 1 Si", "bonded_on_the_clean_face": "Si to 1 Si", "bonds_to_the_slab_Å": {"Si1–Si(s)": [2.39]}, "own_bonds_Å": {"Si1–H2": 1.49, "Si1–H3": 1.49, "Si1–Si4": 2.35, "Si4–H5": 1.5, "Si4–H6": 1.49, "Si4–H7": 1.49}, "bader_charge_e": 0.26, "bader_charges_e": {"Si1": 1.36, "H2": -0.61, "H3": -0.61, "Si4": 2.04, "H5": -0.64, "H6": -0.64, "H7": -0.64}, "work_function_eV": {"the_layer_alone": 5.73, "with_it": 5.47}, "wavenumbers_cm-1": "58 83 128 135 224 227 327 421 481 491 660 673 829 872 910 918 2125 2158 2173 2189 2195", "to_the_nearest_spectators_Å": ["H3–Cl(l) 2.60", "H2–Cl(l) 2.75", "Si4–Cl(l) 3.38"], "structure_Å": "Si1 0.00 0.00 1.81; H2 0.66 -1.31 2.09; H3 -1.47 -0.17 2.01; Si4 0.69 1.49 3.49; H5 0.07 0.85 4.70; H6 0.13 2.87 3.36; H7 2.16 1.53 3.68; Si(s) 0.10 0.21 -0.57; Cl(l) -3.99 -0.21 1.38; Cl(l) 2.55 -3.20 1.42; Cl(l) 2.44 3.49 1.40"}, "notes_on_the_results": {"doubts": ["SiH3SiH2*, with the layer, moves an atom of the slab by about 1.06 Å, so it doesn't simply lie on the face as that was cut."]}, "run_times": ["a search for a fragment's layers with the learned potential PET-MAD (126 atoms): 3,204 s on 16 vCPUs (AMD EPYC).", "anneals by molecular dynamics, and relaxations with a learned potential, and not DFT (118 atoms): 46 s on one shared H100.", "relaxations with a learned potential, and not DFT, 2 runs (118 to 125 atoms): 1 s each on one shared H100.", "rev-vdW-DF2 relaxation of a slab in our DFT code, 7 runs (118 to 125 atoms): 71 to 278 s each on 16 vCPUs (AMD EPYC, Intel Xeon).", "rev-vdW-DF2 single point on a slab in our DFT code, with a search for lower electronic states, 4 runs (118 to 125 atoms): 28 to 1,018 s each on 16 vCPUs (AMD EPYC, Intel Xeon).", "a search for a fragment's poses with the learned potential PET-MAD (115 atoms): 299 s on 16 vCPUs (AMD EPYC).", "a search for a fragment's poses among spectators with the learned potential PET-MAD (125 atoms): 1,008 s on 16 vCPUs (Intel Xeon).", "r²SCAN+rVV10 single point on a slab in our DFT code, with a search for lower electronic states, 2 runs (118 to 125 atoms): 213 to 227 s each on 16 vCPUs (AMD EPYC).", "optB88-vdW single point on a slab in our DFT code, with a search for lower electronic states, 2 runs (118 to 125 atoms): 66 to 100 s each on 16 vCPUs (AMD EPYC, Intel Xeon).", "RPBE single point on a slab in our DFT code, with a search for lower electronic states, 2 runs (118 to 125 atoms): 54 to 67 s each on 16 vCPUs (AMD EPYC, Intel Xeon).", "rev-vdW-DF2 force constants of an adsorbate by finite differences in our DFT code, 2 runs (125 atoms): 285 to 342 s each on 16 vCPUs (AMD EPYC)."]}